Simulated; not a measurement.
{"formula": "Cs2LaBiSe4", "space_group": "P2/m", "property": "refractive index and optical absorption", "method": {"name": "r²SCAN with spin–orbit coupling, by independent particles, with the shift that would give HSE06's gap without the coupling, and without excitons, local fields or phonons", "program": "dft", "known_error": "In our tests it missed 15 measured gaps of compounds of Tl, Pb or Bi by 0.4 eV on average, mostly too low, and eight refractive indices were 4% too high."}, "notes": ["Each transition is smeared by 0.1 eV, which limits how well an onset is placed.", "r²SCAN misplaces the f levels of La, so the transitions from or to them are unreliable.", "The remaining notes are on the crystal's structure and ground state.", "Without spin–orbit coupling, the gap in r²SCAN+rVV10 of a compound of Pb, Bi or Po can be far wider than the real one, as it is in PbTe and Bi₂Te₃.", "With spin–orbit coupling a gap in r²SCAN+rVV10 is usually too narrow, so it needn't be nearer the real one than the gap without."], "caution": "Some of these results are doubtful; see the notes after them.", "values": {"refractive_index_at_long_wavelengths": 2.63, "electronic_permittivity": 6.91, "refractive_index_at_589_nm": 3.18, "refractive_index_at_589_nm_by_polarisation": {"nearly perpendicular to the ab plane": 2.87, "at 8° from a": 3.23, "along b": 3.43}, "birefringence_at_long_wavelengths": 0.226, "birefringence_at_589_nm": 0.567, "abbe_number": null, "onset_of_direct_absorption_at_1_per_μm_eV": 2.11, "onset_above_band_gap_eV": 0.27, "onset_of_direct_absorption_at_10_per_μm_eV": 2.43, "direct_absorption_at_589_nm_per_μm": 0.92, "efficiency_of_an_ideal_solar_cell_0.5_μm_thick_by_direct_absorption_percent": 17.4}, "structure": {"cell": {"a": 7.588, "b": 4.385, "c": 8.707, "beta": 106.9}, "sites": [["Cs", "1a", 0, 0, 0], ["Cs", "1e", 0.5, 0.5, 0], ["La", "1f", 0, 0.5, 0.5], ["Bi", "1g", 0.5, 0, 0.5], ["Se", "2m", 0.2353, 0, 0.6942], ["Se", "2n", 0.2728, 0.5, 0.3066]], "relaxed_in": "r²SCAN+rVV10", "starting_structure": "a calculated one from the Alexandria database"}, "ground_state": {"method": "r²SCAN+rVV10", "program": "dft", "energy_above_hull_meV_per_atom": 3, "magnetic_order": "none"}, "notes_on_the_results": {"notes": ["Every transition is moved up by 0.29 eV, which without the coupling would make the least direct gap 2.58 eV, as in HSE06. The coupling narrows r²SCAN's least direct gap by 0.52 eV, to 1.77 eV, which the shift makes 2.06 eV. It narrows r²SCAN's band gap by 0.46 eV, and the same change turns the 2.30 eV in HSE06 into 1.85 eV.", "Some polarisation reaches 1 per μm at 2.08 eV, and at 2.21 eV all of them do, a spread of 0.12 eV. The first polarisation lies nearly perpendicular to the bc plane and the last along c, 88° apart.", "Up to 9 eV, the mean ε₂, smoothed by 0.1 eV, has peaks of 8.2 at 2.9 eV, 8.7 at 4.5 eV and 5.3 at 6.8 eV.", "Light of 589 nm lies above the direct gap, so the index there is the real part of a complex one, which we haven't tested and which can change fast with the wavelength. The mean index rises by 0.5839 from 656 to 486 nm, for an Abbe number of 3.7, which doesn't count, since the crystal absorbs at or near those wavelengths.", "Sunlight (AM1.5G) offers 18.4 mA/cm² above the band gap of 1.85 eV, of which a film 500 nm thick on a mirror, with no reflection at its front, absorbs 12.3 by direct transitions. With only the radiative loss of a perfect absorber with that gap, a film's efficiency would be 17.4%.", "Without the coupling, by the same functional and shift, absorption would reach 1 per μm at 2.70 eV, which is 0.40 eV above its band gap of 2.30 eV; the spread between polarisations would be 0.38 eV; the index at 589 nm would be 2.84; a film's efficiency would be 7.8%."]}, "run_times": {"this_property": ["r²SCAN single point, 2 runs (8 atoms): 14 s (36 k-points) and 28 s (140 k-points) on 4 vCPUs (Intel Xeon).", "r²SCAN single point with band energies (8 atoms, 36 k-points, bands at 97 k-points): 9 s on 16 vCPUs (Intel Xeon).", "r²SCAN single point with band energies (8 atoms, 36 k-points, bands at 34 k-points): 18 s on 4 vCPUs (Intel Xeon).", "HSE06 single point with band energies (8 atoms, 48 k-points, bands at 5 k-points): 28 s on 16 vCPUs (Intel Xeon).", "r²SCAN+SOC single point with band energies (8 atoms, 36 k-points, with a search for the band edges over many further k-points): 6 s on 16 vCPUs (AMD EPYC).", "r²SCAN+SOC single point with independent-particle optics (8 atoms, 50 k-points, 1,350-point k-mesh for the optics, 228 bands): 9.7 min on 16 vCPUs (Intel Xeon).", "r²SCAN single point with independent-particle optics (8 atoms, 50 k-points, 1,350-point k-mesh for the optics, 114 bands): 34 s on 16 vCPUs (AMD EPYC).", "r²SCAN single point with independent-particle optics (8 atoms, 72 k-points, 36-point k-mesh for the optics, 114 bands, k·p interpolation between the k-points): 89 s on 4 vCPUs (Intel Xeon).", "Together these used 3.1 vCPU-hours."]}}